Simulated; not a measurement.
{"formula": "Ta4AlC3", "space_group": "P6_3/mmc", "property": "the optical frequencies, with the atoms that move in each", "method": {"name": "lattice dynamics at Γ, starting from the crystal as relaxed in optB88-vdW", "program": "VASP 6.6.1", "run_in": "optB88-vdW", "as_run": ["VASP calculated the vibrations at Γ from displacements in optB88-vdW, for the relaxed crystal."], "in_general": "The harmonic frequencies at the zone centre of the primitive cell are calculated in the ground state's own method and magnetic order, for a metal or an insulator. They leave out the longitudinal shift, anharmonicity and the rest of the zone, so they can't show that a crystal is stable. Against 15 or more crystals' measurements, r²SCAN's and HSE06's highest frequency was typically 2 or 3% off, more if soft. Our DFT code gives the force constants, or VASP the forces on displaced atoms, from which our own scripts take them. The scripts impose the crystal's symmetry and the acoustic sum rule, and find the modes.", "caveats": ["Two forms have this group. This is α, of the Ti₄AlN₃ type, and β is calculated apart."]}, "notes": ["VASP calculated the vibrations at Γ from displacements in optB88-vdW, for the relaxed crystal."], "structure": {"cell": {"a": 3.14, "c": 24.205}, "sites": [["Ta", "4e", 0, 0, 0.1577], ["Ta", "4f", "1/3", "2/3", 0.0553], ["Al", "2c", "1/3", "2/3", 0.25], ["C", "2a", 0, 0, 0], ["C", "4f", "1/3", "2/3", 0.6082]], "relaxed_in": "optB88-vdW", "starting_structure": "a measured one from the Crystallography Open Database"}, "values": {"lowest_optical_vibration_at_Γ_in_cm⁻¹": 39, "highest_vibration_at_Γ_without_the_longitudinal_shift_in_cm⁻¹": 668}, "notes_on_the_results": {"notes": ["Optical vibrations at Γ in cm⁻¹, each with the element that has the largest share of its kinetic energy: 39 (×2, 95% Ta), 58 (95% Ta), 64 (×2, 91% Ta), 79 (×2, 97% Ta), 98 (91% Ta), 115 (×2, 93% Ta), 120 (×2, 96% Ta), 122 (×2, 99% Ta), 125 (×2, 100% Ta), 127 (98% Ta), 172 (×2, 90% Al), 172 (×2, 90% Al), 173 (95% Ta), 185 (100% Ta), 202 (98% Ta), 208 (100% Ta), 329 (92% Al), 330 (91% Al), 542 (×2, 97% C), 542 (×2, 97% C), 591 (95% C), 591 (95% C), 634 (98% C), 634 (98% C), 634 (×2, 98% C), 635 (×2, 97% C), 636 (×2, 98% C), 637 (×2, 97% C), 667 (100% C), 668 (100% C).", "Each element's frequency in cm⁻¹, if one of its atoms moved in every primitive cell, all in step, with the other atoms held, as a root mean square over sites and directions: Ta 145, Al 229 and C 607. That leaves out the forces between an atom and its own copies, the nearest 3.1 Å away, so an atom that moved alone could be far faster. The root mean square of all the frequencies at Γ, with the three acoustic ones as zero, is 394 cm⁻¹."]}, "run_times": {"this_calculation": ["VASP, optB88-vdW forces in one displaced cell for Γ phonons, 12 runs (16 atoms, 512 k-points): 4.8 to 17 min each on 16 vCPUs, summing to 2.4 h."]}}